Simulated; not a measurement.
{"formula": "Rb2HgSnSe4", "space_group": "I-42m", "property": "refractive index and optical absorption", "method": {"name": "r²SCAN+rVV10 by independent particles, moved to HSE06's gap, without excitons, local fields, phonons or spin–orbit coupling", "program": "dft", "known_error": "In our tests on 54 crystals with direct gaps over 1.2 eV, it missed the refractive index measured below the gap by 3% on average, while Abbe numbers were about a quarter too high, and absorption near the edge was often only half the measured."}, "notes": ["If p, d or f levels of Hg form a band edge, spin–orbit coupling mixes them, which can shrink the spread between polarisations.", "The onsets share the error of HSE06's gap. In our tests on 150 semiconductors to which it gave 1 to 4 eV, HSE06 missed the measured gap by 0.3 eV on average, and was up to about 1 eV too narrow in ionic ones.", "The remaining notes are on the crystal's structure and ground state.", "The gap in r²SCAN+rVV10 is typically 20 to 30% too narrow, by our tests.", "With spin–orbit coupling a gap in r²SCAN+rVV10 is usually too narrow, so it needn't be nearer the real one than the gap without."], "caution": "Some of these results are doubtful; see the notes after them.", "structure": {"cell": {"a": 8.242, "c": 7.067}, "sites": [["Rb", "4c", 0, 0.5, 0], ["Hg", "2a", 0, 0, 0], ["Sn", "2b", 0, 0, 0.5], ["Se", "8i", 0.1681, 0.1681, 0.2679]], "relaxed_in": "r²SCAN+rVV10", "starting_structure": "a calculated one, made by putting other elements into a structure from the Materials Project or the Crystallography Open Database and relaxing it with the learned potential PET-OMat"}, "values": {"refractive_index_at_long_wavelengths": 2.42, "electronic_permittivity": 5.88, "refractive_index_at_589_nm": 2.67, "refractive_index_at_589_nm_by_polarisation": {"across c": 2.56, "along c": 2.87}, "birefringence_at_long_wavelengths": 0.272, "birefringence_at_589_nm": 0.314, "abbe_number": null, "onset_of_direct_absorption_at_1_per_μm_eV": 2.48, "onset_above_band_gap_eV": 0.04, "onset_of_direct_absorption_at_10_per_μm_eV": 2.95, "direct_absorption_at_589_nm_per_μm": 0, "efficiency_of_an_ideal_solar_cell_0.5_μm_thick_by_direct_absorption_percent": 12.3}, "ground_state": {"method": "r²SCAN+rVV10", "program": "dft", "energy_above_hull_meV_per_atom": 0, "magnetic_order": "none"}, "notes_on_the_results": {"notes": ["Every transition is moved up by 0.49 eV, which makes the least direct gap 2.44 eV, as in HSE06. That is also its band gap.", "The transition across r²SCAN+rVV10's least direct gap, at Γ, is allowed: its Kane energy 2|p|²/m is 3.58 eV, as a mean over polarisations (5.4 across c and 0.00 along c). That is summed over the 2 transitions within about 0.03 eV of the lowest.", "Some polarisation reaches 1 per μm at 2.46 eV, and at 2.85 eV all of them do, a spread of 0.39 eV. By axis, it is first reached at 2.46 eV across c and 2.85 eV along c.", "Up to 9 eV, the mean ε₂, smoothed by 0.1 eV, has 5 peaks, of which the lowest in energy and the most prominent are 4.9 at 3.2 eV, 9.0 at 3.8 eV, 7.6 at 5.1 eV and 6.8 at 7.2 eV.", "The mean index rises by 0.3039 from 656 to 486 nm, for an Abbe number of 5.5, which doesn't count, since the crystal absorbs at or near those wavelengths.", "Sunlight (AM1.5G) offers 6.9 mA/cm² above the band gap of 2.44 eV, of which a film 500 nm thick on a mirror, with no reflection at its front, absorbs 6.3. With only the radiative loss of a perfect absorber with that gap, a film's efficiency would be 12.3%.", "Spin–orbit coupling, which is left out, narrows the least direct gap by 0.13 eV, and may move the onsets by as much."]}, "run_times": {"this_property": ["HSE06 single point with band energies (8 atoms, 45 k-points, bands at 7 k-points): 13 s on 16 vCPUs (AMD EPYC).", "r²SCAN+rVV10 single point with independent-particle optics (8 atoms, 4×4×4 k-mesh, 101 bands, k·p interpolation between the k-points): 85 s on 4 vCPUs (Intel Xeon).", "r²SCAN+rVV10 single point with independent-particle optics (8 atoms, 4×4×4 k-mesh, 1 k-point for the optics, 16 empty bands): 37 s on 4 vCPUs (Intel Xeon).", "Together these used 12 vCPU-minutes."]}}